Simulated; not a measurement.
{"formula": "NiInPaS3", "space_group": "Cmcm", "property": "orbital make-up of the electronic states", "method": {"name": "r²SCAN, with Löwdin's projections of the states", "program": "our DFT code", "known_error": "In our tests on 61 crystals, our DFT code and VASP agreed within 0.05 eV on a centre and 1 point on a share nine times in ten, but another choice of orbitals often changes a share by 10 to 60% of itself, and typically moves a centre by 0.1 eV, or by 0.3 for an early metal's d and 0.7 for a metal's p."}, "notes": ["Our DFT code projects the states on free atoms' orbitals, made orthogonal by Löwdin's method, and our own script averages over energy, so counts and shares are approximate.", "A shell's centre is the mean energy of the middle 80% of its filled states, over all its element's atoms, and its marks are the means around their 10% and 90% points. Its count includes its share of the bonds, so a formally empty shell has one too.", "Energies are from the valence-band top, and states are counted down to −12 eV, or −17 for In 5s, In 5p, Pa 6d and S 3p. A shell may have gaps between its marks, so its centre is a mean and needn't be a level. Weight in a distant band can pull a mark far out, and the centre too.", "In reality the 5f states of Pa are much changed by spin–orbit coupling and by correlation, which are left out, so their figures are only a rough guide.", "The shares of the highest filled and the lowest empty state are means over any states that are degenerate with them. Those within 0.3 eV can differ, since a flatter band nearby can outweigh that state.", "The rest of the states lies in shells that aren't named, such as most elements' outer s, or in no orbital, as between the atoms. Most metals' empty p shells aren't projected on, so their neighbours' counts and shares take in part of that weight.", "The d shell of Pa is wide enough to take in part of the neighbours' states, so its weight in the filled states can be too high.", "These states are calculated without spin–orbit coupling, which would split In 5p.", "The remaining notes are on the crystal's structure and ground state.", "Few compounds of Pa have been made, so a missing competing phase is likelier than usual.", "With spin–orbit coupling a gap in r²SCAN is usually too narrow, so it needn't be nearer the real one than the gap without."], "structure": {"cell": {"a": 3.85, "b": 14.111, "c": 10.045}, "sites": [["Ni", "4c", 0, 0.4703, 0.25], ["In", "4c", 0, 0.7474, 0.25], ["Pa", "4a", 0, 0, 0], ["S", "4c", 0, 0.0603, 0.25], ["S", "8f", 0, 0.3761, 0.0688]], "relaxed_in": "r²SCAN", "starting_structure": "a calculated one from the Alexandria database"}, "values": {"filled_shells": {"Ni 3d": {"electrons_per_atom": 8.8, "centre_eV": -1.34, "lower_mark_eV": -3.8, "upper_mark_eV": -0.4}, "In 5s": {"electrons_per_atom": 1.9, "centre_eV": -3.46, "lower_mark_eV": -6.2, "upper_mark_eV": -1.7}, "In 5p": {"electrons_per_atom": 0.9, "centre_eV": null, "lower_mark_eV": null, "upper_mark_eV": -1.4}, "Pa 6d": {"electrons_per_atom": 2.9, "centre_eV": null, "lower_mark_eV": null, "upper_mark_eV": -1.1}, "Pa 5f": {"electrons_per_atom": 1.7, "centre_eV": -1.86, "lower_mark_eV": -4.4, "upper_mark_eV": -0.3}, "S 3p": {"electrons_per_atom": 4.4, "centre_eV": -3.95, "lower_mark_eV": -5.6, "upper_mark_eV": -1.9}}, "shares_within_0.3_eV_of_the_valence_band_top_percent": {"Ni 3d": 60, "S 3p": 16, "Pa 5f": 14, "Pa 6d": 4, "In 5s": 2, "In 5p": 1, "the rest": 2}, "shares_within_0.3_eV_of_the_conduction_band_bottom_percent": {"Pa 5f": 81, "Pa 6d": 6, "Ni 3d": 4, "In 5p": 4, "S 3p": 2, "the rest": 2}, "shares_of_the_highest_filled_state_percent": {"Ni 3d": 46, "Pa 5f": 25, "S 3p": 17, "In 5s": 8, "Pa 6d": 1, "the rest": 2}, "shares_of_the_lowest_empty_state_percent": {"Pa 5f": 79, "In 5p": 7, "Pa 6d": 6, "Ni 3d": 5, "S 3p": 1, "the rest": 2}}, "ground_state": {"method": "r²SCAN", "program": "our DFT code", "energy_above_hull_meV_per_atom": 36, "magnetic_order": "none"}, "notes_on_the_results": {"notes": ["Part of In 5p lies far down, among the s bands, which pull its lower mark down to −13.3 eV, and can pull its centre too, which comes out at −5.21 eV, so neither is given as a value.", "Part of Pa 6d lies far down, among the s bands, which pull its lower mark down to −13.5 eV, and can pull its centre too, which comes out at −5.15 eV, so neither is given as a value.", "The remaining notes are on the crystal's structure and ground state.", "At its size, the gap in r²SCAN is typically 20 to 40% too narrow, by our tests, and can be under half the real one."]}, "run_times": {"this_property": ["Our DFT code, r²SCAN single point with density of states (12 atoms, 192 k-points, 1,350-point k-mesh for the density of states): 52 s on 16 vCPUs (Intel Xeon)."]}}